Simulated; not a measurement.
{"formula": "CsSmCdSe3", "space_group": "Cmcm", "property": "an insulator's quasiparticle gap, as photoemission measures it", "method": {"name": "G₀W₀, starting from the crystal as relaxed in r²SCAN+rVV10", "program": "dft", "settings": {"start": "PBE"}, "as_run": ["G₀W₀ from PBE, by the DFT code, on the structure that r²SCAN+rVV10 relaxed in the DFT code, with the screening's full dependence on frequency and without spin–orbit coupling or phonons."], "by_quantity": ["band gap, least direct gap: G₀W₀ from PBE"], "in_general": "One step of many-body perturbation theory corrects a starting functional's band edges for screened exchange and correlation. Excitons, phonons and spin–orbit coupling, which usually lower absorption edges, are left out. Started from r²SCAN it averaged 0.1 eV above 24 simple solids' measured gaps, and started from HSE06 0.3, scattering by 0.2. From r²SCAN, shallow filled d levels left gaps too narrow, by 1.4 eV in CuCl and 0.5 in ZnO, probably partly because our basis is incomplete. The DFT code calculates the quasiparticle levels. Our own scripts extrapolate them in plane waves and k-points, interpolate the corrections onto the crystal's denser bands, and for heavy atoms may estimate spin–orbit coupling from its effect in r²SCAN.", "caveats": ["One step of GW depends on its start. From PBE it usually leaves gaps too narrow, most with shallow filled d levels, or where it more than doubles PBE's gap.", "Our PAW files hold the 4f electrons of Sm in the core, as those of a trivalent ion, so its 4f moments and levels are left out unless a method treats that shell by name."]}, "notes": ["G₀W₀ from PBE, by the DFT code, on the structure that r²SCAN+rVV10 relaxed in the DFT code, with the screening's full dependence on frequency and without spin–orbit coupling or phonons.", "The 4f electrons of Sm are held in the core, so this is the gap between the other bands, and any 4f level inside it is missed. There is no harder PAW file with that core, so every run has the usual one for Sm."], "values": {"band_gap_by_G₀W₀_from_PBE_in_eV": 3.34, "least_direct_gap_by_G₀W₀_from_PBE_in_eV": 3.34, "excess_of_the_least_direct_gap_over_the_band_gap_by_G₀W₀_from_PBE_in_eV": 0}, "structure": {"cell": {"a": 4.306, "b": 15.795, "c": 11.225}, "sites": [["Cs", "4c", 0, 0.2572, 0.25], ["Sm", "4a", 0, 0, 0], ["Cd", "4c", 0, 0.5419, 0.25], ["Se", "4c", 0, 0.9399, 0.25], ["Se", "8f", 0, 0.3771, 0.5483]], "relaxed_in": "r²SCAN+rVV10", "starting_structure": "a measured one from the Crystallography Open Database"}, "notes_on_the_results": {"notes": ["Band gap by G₀W₀: 3.34 eV, direct, at Γ.", "In PBE, G₀W₀'s two edge states lie 2.10 eV apart. With bare exact exchange in place of PBE's exchange and correlation they would lie 8.5 eV apart, so screening takes back 5.2 eV. The quasiparticles' weights Z are 0.76 at the top and 0.80 at the bottom.", "Convergence: 20 k-points, with the screening and the empty bands cut off at 100 eV, give an unconverged 3.18 eV. Extrapolating the mesh, from 10 and 20 points, changes that by +0.02 eV. Extrapolating the basis, by runs with harder PAW files and cutoffs of up to 260 eV on a coarser mesh, and by a remainder that is fitted to higher cutoffs in small cells, changes it by +0.13 eV. The numerical error is about ±0.06 eV, mostly from the basis."], "on_the_method": {"caveats": ["The numerical error is about ±0.06 eV, mostly from the basis."], "uncertainty_of_the_calculation": {"band gap": "0.06 eV"}}}, "run_times": {"this_calculation": ["G₀W₀@PBE quasiparticle energies with their ground state, 3 runs (12 atoms): from 5.1 min (10 k-points, 955 bands, 100 eV screening cutoff) to 8.5 min (20 k-points, 955 bands, 100 eV screening cutoff) on 16 vCPUs, summing to 20 min.", "G₀W₀@PBE quasiparticle energies with their ground state, 2 runs (12 atoms, 4 k-points): 4.5 min (955 bands, 100 eV screening cutoff) and 6.6 min (1,021 bands, 105 eV screening cutoff) on 4 vCPUs (Intel Xeon).", "G₀W₀@PBE quasiparticle energies with their ground state (12 atoms, 4 k-points, 3,722 bands, 260 eV screening cutoff): 11 min on 60 vCPUs (AMD EPYC).", "r²SCAN+rVV10 single point with band energies (12 atoms, 24 k-points, bands at 8 k-points): 13 s on 4 vCPUs (Intel Xeon).", "Together these used 17 vCPU-hours."]}}